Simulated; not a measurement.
{"material": "amorphous Nb₀.₈Ba₀.₂O₂.₂ on monolayer WS₂", "family": "amorphous insulators on monolayer channels", "design": {"channel": "WS2", "host": "Nb", "guest": "Ba", "share": 0.2, "nitrogen": 0}, "what": "one periodic stack of amorphous Nb₀.₈Ba₀.₂O₂.₂ and monolayer WS₂, with two interfaces", "formula": "Ba7Nb28W12H8O81S24", "method": "A stack is periodic, with one perfect trigonal prismatic sheet of 12 formula units between the two faces of a film of the insulator. The film was melted and quenched alone by the learned potential PET-MAD, with every mass set to 25 u, and four hydrogens on each face, which extra anions balance (two H₂O in an oxide). Restraints kept it within 21 Å, the anions apart, and each hydrogen on an anion near its face. That potential, with D3's dispersion, laid the sheet on the film and set the stack's height. Then r²SCAN+rVV10 relaxed its atoms for up to about eight steps at Γ, and r²SCAN at one other k-point lined up the sheet and the film's middle by the potentials at their atoms. The insulator's edges are medians over 6 cells of the glass alone, which PET-MAD quenched and r²SCAN relaxed. They are from PBE0 with 1/ε∞ of exact exchange, in one snapshot of PET-MAD's zero-point and 300 K vibrations. The sheet is cut from the 2H crystal, as r²SCAN+rVV10 relaxes that. Its edges are the free sheet's in HSE06, each moved as spin–orbit coupling moves r²SCAN's. The code is our DFT code, but for the crystal, the spin–orbit shifts and the glass's ε∞, which are VASP's.", "check_against_measurements": {"summary": "This method failed its check, against 20 barriers for holes by photoemission on MoS₂ and WS₂ of one or more layers. A change of insulator was 1.31 eV off (root mean square), where 0.5 was allowed and predicting no change gives 1.28. The values were 1.0 eV off, and the worst, one each of TiO₂ and ZnO, 2.5 eV. Three changes of channel on silica were 0.95 eV off, against 0.57. Six conduction edges by internal photoemission were from 0.4 eV too low to 1.4 eV too high. These figures are from before hydrogen was tethered to the anions in the melt. The channel's gap, which the barrier for electrons subtracts, is unchecked, as are the density, the permittivity and the bonds.", "properties": {}}, "caveats": ["The barriers rest on the dipoles of the film's faces, which the potential and the assumed amount of hydrogen set, and the standard errors leave that out. The potential feels no long-range field, and nothing keeps a film unpolarised. So a stack's barriers are for the film's middle, between faces whose own can differ by 2 eV. An insulator that is grown on a sheet may meet it quite differently, and its screening of the sheet's gap isn't included.", "A stack has a gap if r²SCAN gives it over 0.3 eV at its one k-point. The others are averaged in, and the mean is unsound if they are the majority.", "By our own rule, a cell is partly crystallised if its cations' strongest Bragg peak is over half a perfect crystal's. Glassy ones have 0.15 to 0.4 of it, and some lie between.", "The hybrid's gaps of these glasses can miss those of real films by about 2 eV either way. Silica's is 9.9 eV against a measured 8.9 (Afanas'ev and Stesmans, 2000).", "The quick quench leaves defects in some films, such as molecules of water, or silicon with under four anions."], "this_stack": {"electron_barrier_ev": 0.257, "hole_barrier_ev": 3.088, "r2scan_gap_at_one_k_point_ev": 1.71}, "mean_of_all_stacks": {"electron_barrier_ev": 0.543, "hole_barrier_ev": 2.809, "percent_with_a_gap": 100.0}, "partly_crystallised": false, "strongest_bragg_peak_of_the_cations": 0.333, "closest_pair_across_without_hydrogen": {"atoms": "S–O", "angstrom": 2.93}, "hydrogens_on_no_anion": 0, "oxygens_with_two_or_more_hydrogens": 2, "quench_ps": 15.0, "structure_from_learned_potential": {"lattice_angstrom": [[10.97, 0.0, 0.0], [-5.485, 9.5, 0.0], [0.0, 0.0, 25.849]], "sites_fractional": [["W", 0.1644, 0.6454, 0.0635], ["S", 0.8301, 0.312, 0.0032], ["S", 0.831, 0.3126, 0.1241], ["W", 0.3311, 0.9777, 0.0641], ["S", 0.9969, 0.6459, 0.0035], ["S", 0.9977, 0.6449, 0.124], ["W", 0.1646, 0.1456, 0.064], ["S", 0.8306, 0.812, 0.004], ["S", 0.8304, 0.8122, 0.1248], ["W", 0.33, 0.478, 0.0638], ["S", 0.9977, 0.1452, 0.0038], ["S", 0.9976, 0.1462, 0.1242], ["W", 0.4975, 0.8113, 0.0636], ["S", 0.1643, 0.4792, 0.0029], ["S", 0.1637, 0.4794, 0.124], ["W", 0.4971, 0.3116, 0.0639], ["S", 0.1646, 0.9782, 0.0041], ["S", 0.1644, 0.979, 0.1243], ["W", 0.6635, 0.6452, 0.0643], ["S", 0.331, 0.3113, 0.0034], ["S", 0.3309, 0.312, 0.1243], ["W", 0.8305, 0.9785, 0.0643], ["S", 0.4976, 0.6443, 0.0037], ["S", 0.4961, 0.645, 0.1242], ["W", 0.6644, 0.1455, 0.0639], ["S", 0.3314, 0.8121, 0.0029], ["S", 0.3321, 0.8111, 0.1235], ["W", 0.8307, 0.4787, 0.0638], ["S", 0.497, 0.1443, 0.0037], ["S", 0.4975, 0.1452, 0.1243], ["W", 0.9972, 0.8116, 0.0643], ["S", 0.6637, 0.4792, 0.0037], ["S", 0.6638, 0.4784, 0.1243], ["W", 0.9977, 0.3129, 0.0636], ["S", 0.6641, 0.9784, 0.004], ["S", 0.6635, 0.979, 0.1242], ["O", 0.1375, 0.0664, 0.3953], ["O", 0.7253, 0.5736, 0.8034], ["O", 0.5253, 0.7906, 0.9029], ["Nb", 0.2628, 0.2533, 0.7705], ["O", 0.6045, 0.3111, 0.8966], ["Nb", 0.251, 0.699, 0.5182], ["Nb", 0.2589, 0.0541, 0.3403], ["O", 0.4288, 0.7854, 0.3091], ["O", 0.0921, 0.9498, 0.2968], ["Nb", 0.7784, 0.4302, 0.7726], ["O", 0.2905, 0.6111, 0.2417], ["O", 0.9726, 0.7893, 0.5632], ["O", 0.6322, 0.2628, 0.798], ["Nb", 0.966, 0.0482, 0.4243], ["O", 0.5084, 0.7043, 0.803], ["Nb", 0.4186, 0.8907, 0.3871], ["O", 0.5548, 0.9786, 0.6061], ["O", 0.2409, 0.8636, 0.5536], ["O", 0.2896, 0.3444, 0.4359], ["O", 0.2751, 0.6926, 0.3892], ["Ba", 0.4094, 0.4634, 0.5313], ["O", 0.6805, 0.6563, 0.5357], ["O", 0.3755, 0.7402, 0.6683], ["Nb", 0.7706, 0.1875, 0.6775], ["O", 0.1242, 0.3115, 0.572], ["O", 0.5954, 0.9173, 0.3944], ["O", 0.9479, 0.5257, 0.6421], ["Nb", 0.44, 0.618, 0.2857], ["O", 0.769, 0.641, 0.6352], ["O", 0.3116, 0.9124, 0.3183], ["Nb", 0.5348, 0.1701, 0.6086], ["O", 0.8344, 0.9702, 0.5534], ["O", 0.1293, 0.1393, 0.8247], ["Nb", 0.9154, 0.0041, 0.6937], ["O", 0.5084, 0.1544, 0.5392], ["O", 0.1856, 0.0933, 0.5678], ["Nb", 0.0722, 0.629, 0.3978], ["O", 0.0794, 0.1249, 0.7247], ["O", 0.1893, 0.535, 0.8496], ["Nb", 0.0938, 0.6402, 0.8189], ["Ba", 0.2823, 0.0551, 0.4794], ["Nb", 0.6683, 0.7599, 0.3978], ["O", 0.3682, 0.4042, 0.8161], ["O", 0.8348, 0.6704, 0.2876], ["Ba", 0.1567, 0.4704, 0.6568], ["Nb", 0.2797, 0.4892, 0.4111], ["O", 0.382, 0.8741, 0.4611], ["O", 0.9925, 0.9686, 0.63], ["O", 0.7586, 0.8687, 0.8191], ["O", 0.0414, 0.9195, 0.8944], ["O", 0.9236, 0.1542, 0.6407], ["O", 0.7878, 0.2757, 0.4694], ["Ba", 0.8625, 0.4913, 0.5432], ["O", 0.5692, 0.6182, 0.7199], ["Nb", 0.5095, 0.7953, 0.6198], ["Nb", 0.6937, 0.7105, 0.7755], ["O", 0.0386, 0.1142, 0.4906], ["Nb", 0.5393, 0.1398, 0.858], ["O", 0.9673, 0.6147, 0.7484], ["O", 0.83, 0.0047, 0.8976], ["O", 0.2684, 0.5588, 0.4791], ["O", 0.3396, 0.0431, 0.635], ["O", 0.6076, 0.7992, 0.2318], ["Nb", 0.2419, 0.736, 0.2762], ["Nb", 0.8004, 0.786, 0.5798], ["O", 0.0878, 0.6579, 0.47], ["O", 0.6945, 0.8297, 0.6353], ["O", 0.4959, 0.6254, 0.4252], ["O", 0.7715, 0.6698, 0.3923], ["Nb", 0.1721, 0.9988, 0.8462], ["O", 0.6497, 0.0859, 0.894], ["O", 0.1902, 0.8086, 0.2197], ["O", 0.0783, 0.4401, 0.3992], ["Ba", 0.6368, 0.432, 0.3292], ["O", 0.4523, 0.5477, 0.6262], ["O", 0.3684, 0.2176, 0.3117], ["O", 0.3905, 0.3318, 0.7047], ["Nb", 0.026, 0.1226, 0.5713], ["O", 0.0863, 0.6242, 0.314], ["O", 0.7439, 0.2518, 0.6089], ["O", 0.3315, 0.4913, 0.3371], ["Ba", 0.3506, 0.9272, 0.729], ["Nb", 0.5365, 0.475, 0.6694], ["O", 0.2391, 0.6704, 0.7692], ["O", 0.1092, 0.6996, 0.8892], ["O", 0.4325, 0.7336, 0.5512], ["O", 0.8783, 0.4969, 0.3936], ["O", 0.9127, 0.472, 0.827], ["O", 0.3319, 0.1313, 0.78], ["O", 0.1371, 0.84, 0.8047], ["O", 0.0659, 0.7958, 0.3831], ["Nb", 0.315, 0.5506, 0.7992], ["Nb", 0.9332, 0.8033, 0.3334], ["Nb", 0.9123, 0.6386, 0.6795], ["O", 0.92, 0.1717, 0.3974], ["Ba", 0.6419, 0.0121, 0.5041], ["Nb", 0.1585, 0.9225, 0.6041], ["O", 0.8556, 0.3323, 0.7247], ["O", 0.5486, 0.3503, 0.6151], ["O", 0.7153, 0.4771, 0.7089], ["Nb", 0.623, 0.9087, 0.8556], ["O", 0.8509, 0.8179, 0.7269], ["O", 0.0933, 0.81, 0.6656], ["O", 0.5129, 0.9726, 0.8152], ["O", 0.7683, 0.0346, 0.718], ["O", 0.3966, 0.0588, 0.3936], ["O", 0.3494, 0.0573, 0.8816], ["O", 0.4997, 0.5058, 0.2459], ["O", 0.1332, 0.5829, 0.5656], ["O", 0.5855, 0.1379, 0.6872], ["O", 0.2166, 0.4146, 0.7473], ["O", 0.8624, 0.9204, 0.3563], ["O", 0.7097, 0.2393, 0.3577], ["O", 0.7929, 0.8992, 0.451], ["Nb", 0.8508, 0.3058, 0.403], ["O", 0.6049, 0.7012, 0.3278], ["H", 0.6513, 0.876, 0.2561], ["H", 0.5111, 0.4958, 0.2095], ["H", 0.1878, 0.8926, 0.2109], ["H", 0.6808, 0.7795, 0.2215], ["H", 0.8631, 0.0764, 0.924], ["H", 0.073, 0.7607, 0.9001], ["H", 0.8986, 0.973, 0.8933], ["H", 0.6882, 0.4018, 0.8942]]}, "structure_after_r2scan": {"lattice_angstrom": [[10.97, 0.0, 0.0], [-5.485, 9.5, 0.0], [0.0, 0.0, 25.849]], "sites_fractional": [["W", 0.1573, 0.6272, 0.0629], ["S", 0.8233, 0.2941, 0.0024], ["S", 0.824, 0.294, 0.1241], ["W", 0.324, 0.9598, 0.0635], ["S", 0.9896, 0.6271, 0.0028], ["S", 0.9911, 0.6271, 0.1242], ["W", 0.1576, 0.1273, 0.0631], ["S", 0.8234, 0.7936, 0.0026], ["S", 0.823, 0.7938, 0.1244], ["W", 0.3231, 0.4598, 0.0627], ["S", 0.9906, 0.1273, 0.0029], ["S", 0.9907, 0.1277, 0.1238], ["W", 0.4905, 0.7935, 0.0626], ["S", 0.1567, 0.4605, 0.002], ["S", 0.1571, 0.4605, 0.1236], ["W", 0.4899, 0.2934, 0.0632], ["S", 0.1575, 0.9596, 0.003], ["S", 0.1571, 0.9611, 0.1238], ["W", 0.6567, 0.6271, 0.0634], ["S", 0.3239, 0.2932, 0.002], ["S", 0.3236, 0.2941, 0.1239], ["W", 0.8235, 0.9604, 0.0634], ["S", 0.4906, 0.6265, 0.0021], ["S", 0.4888, 0.6261, 0.1233], ["W", 0.657, 0.1277, 0.0634], ["S", 0.324, 0.7941, 0.0019], ["S", 0.3253, 0.7927, 0.1233], ["W", 0.8239, 0.4607, 0.0635], ["S", 0.49, 0.1266, 0.0028], ["S", 0.49, 0.1269, 0.1243], ["W", 0.9899, 0.7936, 0.0636], ["S", 0.6572, 0.4608, 0.0029], ["S", 0.6565, 0.4601, 0.1241], ["W", 0.9903, 0.2944, 0.0631], ["S", 0.6574, 0.9614, 0.0028], ["S", 0.6565, 0.9608, 0.1237], ["O", 0.1401, 0.0697, 0.3949], ["O", 0.7291, 0.581, 0.8047], ["O", 0.5196, 0.7978, 0.8991], ["Nb", 0.2769, 0.2643, 0.7749], ["O", 0.5738, 0.3103, 0.8903], ["Nb", 0.255, 0.7057, 0.5182], ["Nb", 0.2647, 0.0596, 0.3412], ["O", 0.4302, 0.7885, 0.3079], ["O", 0.0998, 0.9514, 0.2965], ["Nb", 0.7814, 0.4379, 0.7742], ["O", 0.2877, 0.6107, 0.2424], ["O", 0.9787, 0.7988, 0.5625], ["O", 0.6377, 0.2709, 0.7962], ["Nb", 0.9685, 0.0489, 0.4256], ["O", 0.5111, 0.7146, 0.8004], ["Nb", 0.4207, 0.8928, 0.3865], ["O", 0.5599, 0.9825, 0.6048], ["O", 0.2445, 0.8702, 0.5526], ["O", 0.2883, 0.3451, 0.4366], ["O", 0.2782, 0.6955, 0.3895], ["Ba", 0.4113, 0.4698, 0.532], ["O", 0.6815, 0.6677, 0.5362], ["O", 0.3815, 0.7483, 0.6685], ["Nb", 0.7791, 0.1935, 0.6798], ["O", 0.1252, 0.3179, 0.5707], ["O", 0.597, 0.9161, 0.3945], ["O", 0.955, 0.5338, 0.6435], ["Nb", 0.4401, 0.6197, 0.2854], ["O", 0.7744, 0.6463, 0.6338], ["O", 0.3149, 0.9146, 0.3203], ["Nb", 0.5445, 0.174, 0.6088], ["O", 0.8386, 0.9806, 0.5547], ["O", 0.1347, 0.1481, 0.8247], ["Nb", 0.9298, 0.0129, 0.6953], ["O", 0.5177, 0.1607, 0.5395], ["O", 0.1942, 0.1048, 0.5699], ["Nb", 0.075, 0.6336, 0.3972], ["O", 0.0976, 0.1271, 0.7249], ["O", 0.198, 0.5511, 0.8509], ["Nb", 0.0963, 0.649, 0.8181], ["Ba", 0.2885, 0.0649, 0.4798], ["Nb", 0.6695, 0.7602, 0.3976], ["O", 0.3783, 0.4178, 0.8192], ["O", 0.8407, 0.6802, 0.2866], ["Ba", 0.1645, 0.4786, 0.6593], ["Nb", 0.2796, 0.491, 0.4117], ["O", 0.384, 0.8775, 0.461], ["O", 0.9975, 0.9739, 0.63], ["O", 0.758, 0.8759, 0.819], ["O", 0.027, 0.9194, 0.8924], ["O", 0.9357, 0.1625, 0.6428], ["O", 0.7901, 0.285, 0.471], ["Ba", 0.8701, 0.4961, 0.5457], ["O", 0.5753, 0.6239, 0.7204], ["Nb", 0.5136, 0.7989, 0.6195], ["Nb", 0.6997, 0.7196, 0.7761], ["O", 0.0439, 0.1111, 0.4917], ["Nb", 0.5182, 0.1392, 0.8544], ["O", 0.9715, 0.6247, 0.7486], ["O", 0.825, 0.0256, 0.8934], ["O", 0.2706, 0.5629, 0.4794], ["O", 0.347, 0.0472, 0.6344], ["O", 0.6033, 0.7938, 0.2303], ["Nb", 0.2458, 0.7423, 0.2746], ["Nb", 0.8057, 0.794, 0.5799], ["O", 0.0919, 0.6614, 0.47], ["O", 0.6975, 0.8333, 0.6355], ["O", 0.4984, 0.6242, 0.4255], ["O", 0.7752, 0.673, 0.3909], ["Nb", 0.1653, 0.9983, 0.8475], ["O", 0.6332, 0.0918, 0.891], ["O", 0.2073, 0.8316, 0.2195], ["O", 0.0797, 0.4438, 0.3993], ["Ba", 0.6449, 0.4382, 0.3256], ["O", 0.4551, 0.551, 0.6274], ["O", 0.376, 0.2229, 0.3126], ["O", 0.3988, 0.3359, 0.7071], ["Nb", 0.0306, 0.1295, 0.5723], ["O", 0.0908, 0.6367, 0.3139], ["O", 0.753, 0.2565, 0.6104], ["O", 0.3321, 0.4968, 0.3382], ["Ba", 0.3488, 0.9331, 0.7283], ["Nb", 0.5421, 0.4798, 0.6707], ["O", 0.2377, 0.6709, 0.7674], ["O", 0.1091, 0.7106, 0.8879], ["O", 0.4364, 0.7379, 0.5508], ["O", 0.8814, 0.5015, 0.392], ["O", 0.9186, 0.4782, 0.8269], ["O", 0.3526, 0.146, 0.7893], ["O", 0.1373, 0.847, 0.8025], ["O", 0.0677, 0.8003, 0.3849], ["Nb", 0.3199, 0.56, 0.8006], ["Nb", 0.9386, 0.8098, 0.3334], ["Nb", 0.9161, 0.6461, 0.68], ["O", 0.9196, 0.1738, 0.4028], ["Ba", 0.6462, 0.0147, 0.502], ["Nb", 0.1647, 0.9306, 0.6041], ["O", 0.8622, 0.3408, 0.7256], ["O", 0.5562, 0.3529, 0.6177], ["O", 0.721, 0.4855, 0.7089], ["Nb", 0.6185, 0.9196, 0.8534], ["O", 0.8575, 0.8235, 0.7269], ["O", 0.098, 0.8187, 0.6655], ["O", 0.5039, 0.9768, 0.8117], ["O", 0.7846, 0.0447, 0.7205], ["O", 0.4, 0.0626, 0.3943], ["O", 0.3341, 0.0453, 0.8849], ["O", 0.4982, 0.5057, 0.2461], ["O", 0.1409, 0.5915, 0.5669], ["O", 0.5924, 0.1371, 0.6878], ["O", 0.2214, 0.416, 0.7504], ["O", 0.8653, 0.9246, 0.3566], ["O", 0.7094, 0.2386, 0.3603], ["O", 0.7957, 0.8975, 0.4516], ["Nb", 0.8526, 0.3108, 0.4045], ["O", 0.6039, 0.6998, 0.3279], ["H", 0.6473, 0.8813, 0.2494], ["H", 0.4954, 0.4838, 0.2098], ["H", 0.1647, 0.89, 0.2235], ["H", 0.6786, 0.7767, 0.2203], ["H", 0.8458, 0.0873, 0.9227], ["H", 0.0626, 0.7618, 0.8997], ["H", 0.8919, 0.9909, 0.891], ["H", 0.649, 0.4066, 0.8912]]}, "definitions": "The barrier for holes is the channel's valence edge less the insulator's, and that for electrons is the insulator's conduction edge less the channel's. By our own rule, the glass's valence edge passes over one filled level for every 20 anions, which in oxides usually puts it 0.2 to 0.7 eV under the highest, and with nitrogen can put it further. Its conduction edge passes over up to as many empty levels that are spread over fewer than ten atoms.", "run_times": ["r²SCAN and HSE06 on the channel in our DFT code, 2 runs (3 to 12 atoms): 22 to 28 s each on 16 vCPUs (AMD EPYC, Intel Xeon).", "melt, quench and vibrations of the glass with PET-MAD, 6 runs (96 atoms): 2,030 to 2,293 s each on 4 vCPUs (AMD EPYC).", "r²SCAN relaxation of the glass in our DFT code, 6 runs (96 atoms): 212 to 888 s each on 16 vCPUs (AMD EPYC, Intel Xeon).", "levels of the glass in our DFT code, once with HSE06 and twice with dielectric-dependent PBE0, 6 runs (96 atoms): 299 to 425 s each on 16 vCPUs (AMD EPYC).", "melt and quench of the film with PET-MAD, 16 runs (124 atoms): 1,020 to 2,087 s each on 4 vCPUs (AMD EPYC, Intel Xeon).", "relaxation of the sheet on the film with PET-MAD and D3, 16 runs (160 atoms): 394 to 878 s each on 4 vCPUs (AMD EPYC).", "r²SCAN+rVV10 relaxation of the stack in our DFT code, 16 runs (160 atoms): 66 to 257 s each on 16 vCPUs (AMD EPYC, Intel Xeon)."]}